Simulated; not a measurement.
{"film": "amorphous In–Hf oxide (In:Hf = 5:1)", "defect": "a proton", "series": "Protons in whole cells of amorphous oxides, from film to film", "method": "Plane-wave PAW DFT in our DFT code, at the one k-point (¼, ¼, ¼) and at the film's own fixed lattice. r²SCAN found the structures, with the middle of a smooth cutoff at 330 eV in the searches and then at 540 eV. HSE06, DD-PBE0 and HISS are single points at those structures, at 510 eV. DD-PBE0 has 1/ε∞ = 0.243 of exact exchange, by the film's calculated ε∞, and HISS is a double range-separated hybrid. An even number of electrons was relaxed without spin, and then tested for a lower magnetic state in r²SCAN, but not in the hybrids. \"HSE06, relaxed\" has each structure converged again in HSE06. The search alone was at the k-point (½, ½, ½). A site is named by the metals about its O in the perfect film. The proton was relaxed from three starts on every O, and from more on the lower ones, with no anneal of the film. The hydride was relaxed in holes throughout the cell, and again about the lowest. A minimum or a hop wasn't kept if its atoms that move over 0.5 Å are 20 or more, and form a chain across the cell, and so join their own images. A glass can relax for good when it's disturbed. So at low or limiting minima the defect was undone and the film relaxed, and any gain of over 0.05 eV was added back there, and at each minimum that is nearer to that film than to the first. That test can miss a gain, so a low site may still owe some of its depth to one. It can also find a gain that a form hadn't taken, which puts that form too high. At −1, H was also searched throughout the cell as a hydroxyl beside two electrons that metals trap, mostly by drawing two metals together as the O between them made way, or by making room for a lone pair on any Sn, Sb or Ge. That search was at (¼, ¼, ¼), and passed over any form whose undoing left the glass itself lower. Each such form has its own correction for images. It had no hops, so how fast it arises is unknown. Hops between those minima were then tried in rounds, the likeliest to carry the flow first, by nudged elastic bands or from guessed saddles, and each saddle was converged and relaxed down both sides. It gets the lesser of their gains, and lies no lower than either. A converged elastic band also joins its own ends, at its top, and a low one that failed to was run longer, with twice the images. A band can step over a narrow saddle or a gain, or pass through a minimum or a hop that spans the cell, and so may join its ends too low. The search paired only minima whose O lie within 3.5 Å in the perfect film, and tried at most two hops between two O. But the film can shift two O together, so a last stage also allowed pairs whose O lie further apart, and any hop that was guessed to be low. It tried those that were likely to lower the way across, in up to six rounds. The long-range barrier is the top of the lowest way that was found from a site to its own periodic image, over the cell's lowest site, without the zero-point energy. The diffusivity D is that of one defect in equilibrium on the whole periodic network, as the mean of three axes. The search aims at the lowest way in any direction, so D is often that of one channel, which repeats from cell to cell. Rates are from harmonic transition-state theory with quantum modes and no thermal expansion, times Skodje and Truhlar's tunnelling factor for a parabolic barrier. A prefactor is one saddle's rate divided by exp(−barrier/kT), so it includes the zero-point energy, which the barrier leaves out. Every method's rate has r²SCAN's prefactor, in which any other mode within 15 cm⁻¹ of zero counts as 15. The modes are the whole cell's, at the search's settings. A site's share of the time includes its vibrations' free energy, and a rate from the lowest site counts only for that site's share. Only the sites and saddles that matter most were converged at 540 eV, and have their own hybrids and modes. The rest keep the search's energies, moved as those moved on average, though a hybrid can reorder them by a few tenths of an eV. A step's free energy is never taken as lower than that of either end. Where unconverged minima more than halved D in that way, the weightiest were converged too. A missed hop would make D too low, and a missed deeper site too high. A real film also has rarer and deeper sites than one cell, and other defects that trap, so fewer defects should move more slowly there. A formation energy has the Fermi level at the same method's conduction edge, with the atoms at rest, counts O from ½O₂ and H from ½H₂, and has Kumagai and Oba's correction for a charge's images, as the mean over the cell's converged structures at that charge. The level is the Fermi level at which the lowest forms that were found at the two charges tie, wherever they lie in the cell. It's counted from that edge, so one in the gap is negative. D at the edge is for the Fermi level at the conduction edge, if the proton freely becomes the cell's lowest hydride or, where that was searched, its lowest hydroxyl beside two trapped electrons, which are assumed not to move. It counts H's own three modes in each. A hydride can in fact hop, which may raise it by several decades where the (+1/−1) level is in the gap, while a lower form at −1 would lower it. A metal counts as bonded to O and to H within 2.65 and 2.45 Å for In and 2.75 and 2.45 Å for Hf. A bond to O is broken or made if it passes that by 0.15 Å on both sides.", "film's_making": "The film is modelled by 6 cubic and periodic cells of 155 atoms, with no surface and no hydrogen of their own. They're fully oxidised (In at +3, Hf at +4), so no cation dopes them, and they have no carriers. A learned potential cooled each from a melt, at 30 K/ps from 1,900 to 700 K, at no pressure. Its cations began mixed at random, and cells so small can't show whether they would separate. 5 more of this film's cells were dropped for beginning to crystallise. r²SCAN relaxed the cells to zero pressure, though a cube keeps a shear stress, mostly of 1 to 2 GPa, and aged them: it put a vacancy (neutral, and +2) or a proton at each O, or a hydride beside each metal atom, relaxed, undid that and relaxed again, and kept forms that were over 0.04 eV lower with no O–O or metal–metal bond. A wider search can still find lower ones. A sputtered or ALD film isn't made so, and its structure may differ.", "known_errors": "The following tests are of the same methods in amorphous In–Ga–Zn oxides, and not in this film. In six cells of different compositions, r²SCAN's search went on with more starts at every O and about 70% more hops, but within its limits on which minima it pairs. That moved the barrier by at most 0.04 eV (3%), and D at 300 °C by at most 0.4 of a decade. An anneal by a learned potential, of 32 ps at up to 900 K, then led to a deeper site in two, by 0.12 and 0.18 eV (9 and 15% of the barrier, and about a decade in D), or in all six, by up to 0.5, if changes that span the cell count. In 14 cells the lowest site and the two weightiest saddles were converged again in a cell eight times as large, in r²SCAN at the lower cutoff and with no new search. The heights of 27 saddles moved by 0.12 eV (root mean square; 9% of the mean barrier), and by up to 0.3, while 1 didn't converge. None of those cells was of lowered density. Some of a site's depth in a hybrid may be a gain of the film's that r²SCAN lacks. The remaining tests were of single hops in such films. At the full cutoff and with opposite finite differences, 12 hops' r²SCAN prefactors moved by 0.08 of a decade (root mean square; 20%), but the harmonic approximation itself wasn't tested. At the same structures, 31 r²SCAN barriers differed in VASP by 0.05 eV (root mean square; 6%). Against the RPA at the same structures, 36 barriers of defects with H were on average 12% lower in r²SCAN, and 7 to 8% in HSE06 and DD-PBE0, while HISS's scattered by 12%. For 24 of bare vacancies, the root mean square difference was 5% in HSE06 and DD-PBE0, 10% in r²SCAN and 14% in HISS.", "lab_check": "Nothing that this method gives for defects in this film has been checked against measurements. Against six measured amorphous oxides with Sn or Mg, HSE06's gaps were on average 31% too narrow, and HISS's and DD-PBE0's 12 and 15% off (root mean squares). What follows is of the same method in oxides of In, Ga and Zn alone. For H⁺ in crystalline In₂O₃, HSE06's diffusivity at 450 °C was 6 times the measured one, within our bar of 30 times, but its activation energy was 44% (0.21 eV) too high, which misses our bar of 25%. In amorphous InGaZnO₄, HSE06's diffusivity (a geometric mean of eight cells) was off from four measured ones by a factor of 12 (from the logarithms' root mean square), within the bar of 30, being about 12 times too low at 100 °C and 19 times too high at 400. Its activation energy was 54% (0.44 eV) over the slope through those four, which misses the bar of 25%, and the other methods' were 46 to 68% over. The search was widened after the first comparison, in which HSE06 had a factor of 14 and 61%. The four are from one study, by way of a later paper's figure, of films rich in H whose ratio we took to be 1:1:1, and don't lie on one line: deuterium's slope up to 200 °C is 0.89 eV, and H's from 300 °C is 1.29. In crystalline ZnO, where we set no bar as measured slopes disagree, HSE06's diffusivity at 300 °C was about 85 times two measured ones, which traps may lower. Models of films' anneals and transistors' drift that were built on like calculations have missed their tests against measurements.", "cell": {"name": "cell 6", "atoms": "In50 Hf10 O95", "side_Å": 12.53, "film's_density_g/cm³": 7.47, "defects_per_cm³": "5e+20"}, "search": "426 relaxations and 360 tried hops gave 265 minima and 256 saddles that were kept. Of those, 3 sites and 12 tops were converged at 540 eV and kept, which in r²SCAN at 300 °C have 99% of the defect's time and 68% of the resistance. The main ones are given.", "lowest_sites": [{"site": "O 63 (In2Hf)", "hydrogen": [{"nearest_O_Å": 1.015, "next_O_Å": 1.44, "between_those_O_Å": 2.45, "nearest_O's_metals": "Hf at 2.04 Å (6 O), In at 2.14 Å (5 O)", "Bader_charge_e": 0.63}], "film's_change": {"furthest_move": "O by 0.56 Å", "move_over_0.5_Å": "1 O", "bonds_broken": "1 In–O"}, "over_the_lowest_eV": {"r²SCAN": 0.0, "HSE06": 0.0, "DD-PBE0": 0.0, "HISS": 0.0, "HSE06, relaxed": 0.0}, "share_of_the_defect's_time_in_r²SCAN": {"100 °C": "100%", "400 °C": "89%"}}, {"site": "O 131 (In2Hf)", "hydrogen": [{"nearest_O_Å": 0.992, "next_O_Å": 1.74, "between_those_O_Å": 2.68, "nearest_O's_metals": "In at 2.15 Å (6 O), Hf at 2.20 Å (6 O)", "Bader_charge_e": 0.6}], "film's_change": {"furthest_move": "O by 0.40 Å", "bonds_broken": "1 In–O"}, "over_the_lowest_eV": {"r²SCAN": 0.22, "HSE06": 0.22, "DD-PBE0": 0.22, "HISS": 0.23, "HSE06, relaxed": 0.21}, "share_of_the_defect's_time_in_r²SCAN": {"100 °C": "0%", "400 °C": "8%"}}], "lowest_way_across_in_r²SCAN": {"steps": 21, "sites": "O 79 (In3Hf), O 130 (In3Hf), O 146 (In3), O 68 (In4), O 94 (In3Hf), O 122 (In3Hf), O 150 (In4), O 113 (In2Hf), O 80 (In4), O 66 (In2Hf2), O 152 (In2Hf2), O 79 (In3Hf)"}, "limiting_steps": [{"step": "the proton turns on its O", "top": "a saddle", "sites": ["In3"], "H_moves_Å": 2.08, "film's_change": {"furthest_move": "O by 0.20 Å"}, "hydrogen": [{"nearest_O_Å": 0.956, "next_O_Å": 2.15, "between_those_O_Å": 2.69, "nearest_O's_metals": "In at 2.12 Å (6 O), In at 2.15 Å (6 O)", "Bader_charge_e": 0.52}], "atoms_within_3.5_Å_of_the_moving_H_xyz": "H 0.00 0.00 0.00; O 0.72 -0.36 0.51; O 0.60 1.09 -1.75; In -0.96 -0.23 -1.93; In 0.86 1.35 1.80; O -2.49 0.12 -0.24; O -0.86 -2.32 -0.76; O -1.36 1.26 1.82; In 0.52 -2.45 0.80; Hf -2.57 -0.72 1.71; O 2.79 1.33 0.74; O -0.93 -1.75 2.58; In 2.65 1.36 -1.38; O 1.43 -0.07 3.18", "imaginary_wavenumber_cm⁻¹": 552, "over_the_lowest_site_eV": {"r²SCAN": 1.58, "HSE06": 1.7, "DD-PBE0": 1.7, "HISS": 1.87, "HSE06, relaxed": 1.69}, "prefactor_from_r²SCAN's_lowest_site_THz": {"100 °C": 330.0, "200 °C": 340.0, "300 °C": 350.0, "400 °C": 380.0}, "share_of_the_network's_resistance_in_r²SCAN": {"100 °C": "48%", "400 °C": "14%"}}, {"step": "the proton turns on its O", "top": "a saddle", "sites": ["In2Hf"], "H_moves_Å": 2.23, "film's_change": {"furthest_move": "O by 0.27 Å"}, "hydrogen": [{"nearest_O_Å": 0.968, "next_O_Å": 2.02, "between_those_O_Å": 2.98, "nearest_O's_metals": "Hf at 2.14 Å (7 O), In at 2.21 Å (6 O)", "Bader_charge_e": 0.55}], "atoms_within_3.5_Å_of_the_moving_H_xyz": "H 0.00 0.00 0.00; O -0.11 0.86 -0.43; O -0.01 -1.87 0.77; In -0.11 -1.83 -1.39; In -0.82 -0.62 2.29; Hf 0.30 2.37 1.03; O 2.24 1.42 0.70; O 0.57 0.96 2.63; In -1.33 2.07 -1.82; O -1.77 1.50 2.00; O 2.00 -1.84 -1.66; O 0.38 -0.53 -3.12; In 3.19 -0.21 -0.35; O -3.00 1.04 -0.74; O -2.13 -1.68 -1.84; O -2.74 -0.91 1.59; O 2.84 -1.12 1.62", "imaginary_wavenumber_cm⁻¹": 321, "over_the_lowest_site_eV": {"r²SCAN": 1.63, "HSE06": 1.71, "DD-PBE0": 1.7, "HISS": 1.83, "HSE06, relaxed": 1.68}, "prefactor_from_r²SCAN's_lowest_site_THz": {"100 °C": 290.0, "200 °C": 290.0, "300 °C": 310.0, "400 °C": 320.0}, "share_of_the_network's_resistance_in_r²SCAN": {"100 °C": "15%", "400 °C": "20%"}}, {"step": "the proton moves to another O", "top": "a saddle", "sites": ["In2Hf", "In2Hf2"], "H_moves_Å": 2.44, "film's_change": {"furthest_move": "O by 0.93 Å", "move_over_0.5_Å": "3 O", "bonds_broken": "1 In–O", "bonds_made": "2 In–O"}, "hydrogen": [{"nearest_O_Å": 1.166, "next_O_Å": 1.32, "between_those_O_Å": 2.48, "nearest_O's_metals": "Hf at 2.10 Å (6 O), Hf at 2.26 Å (7 O), In at 2.32 Å (6 O)", "Bader_charge_e": 0.61}], "atoms_within_3.5_Å_of_the_moving_H_xyz": "H 0.00 0.00 0.00; O -0.58 -0.36 -0.95; O 0.64 0.49 1.05; In -0.79 -0.56 2.25; O -1.76 1.30 1.14; Hf -0.18 1.38 -2.05; O 0.98 -2.34 0.53; O 1.68 0.03 -1.97; Hf 0.90 -1.97 -1.53; Hf -0.12 2.49 1.22; O 0.61 2.75 -0.68; O -2.29 -1.58 1.15; In -2.67 -1.35 -0.88; O -1.18 -2.83 -1.17", "imaginary_wavenumber_cm⁻¹": 826, "over_the_lowest_site_eV": {"r²SCAN": 1.6, "HSE06": 1.7, "DD-PBE0": 1.7, "HISS": 1.87, "HSE06, relaxed": 1.69}, "prefactor_from_r²SCAN's_lowest_site_THz": {"100 °C": 1400.0, "200 °C": 660.0, "300 °C": 430.0, "400 °C": 320.0}, "share_of_the_network's_resistance_in_r²SCAN": {"100 °C": "11%", "400 °C": "6%"}}, {"step": "the proton turns on its O", "top": "a shallow minimum, from which the path falls with no saddle", "sites": ["In3Hf"], "H_moves_Å": 1.25, "film's_change": {"furthest_move": "O by 0.42 Å"}, "hydrogen": [{"nearest_O_Å": 1.026, "next_O_Å": 1.55, "between_those_O_Å": 2.56, "nearest_O's_metals": "Hf at 2.17 Å (7 O), In at 2.24 Å (6 O), In at 2.46 Å (5 O)", "Bader_charge_e": 0.6}], "atoms_within_3.5_Å_of_the_moving_H_xyz": "H 0.00 0.00 0.00; O 0.60 -0.73 0.41; O -0.62 1.13 -0.86; In 1.62 1.49 0.67; O -0.88 -1.39 -1.74; Hf 1.27 -1.41 -1.54; Hf -2.31 -0.17 -1.00; O 2.11 0.77 -1.22; O -0.06 1.93 1.71; In -1.09 0.36 2.43; O -2.38 -1.66 0.53; O -2.66 0.72 1.14; In 0.69 1.61 -2.62; In 2.24 -1.58 1.67; O -0.59 -1.54 2.98", "over_the_lowest_site_eV": {"r²SCAN": 1.54, "HSE06": 1.59, "DD-PBE0": 1.58, "HISS": 1.69, "HSE06, relaxed": 1.58}, "share_of_the_network's_resistance_in_r²SCAN": {"100 °C": "3%", "400 °C": "2%"}, "sets_the_barrier_in": ["r²SCAN"]}, {"step": "the proton moves to another O", "top": "a saddle", "sites": ["In3Hf", "In3Hf"], "H_moves_Å": 1.24, "film's_change": {"furthest_move": "In by 0.49 Å", "bonds_broken": "2 In–O"}, "hydrogen": [{"nearest_O_Å": 1.148, "next_O_Å": 1.25, "between_those_O_Å": 2.34, "nearest_O's_metals": "In at 2.16 Å (5 O), In at 2.18 Å (5 O), Hf at 2.24 Å (7 O)", "Bader_charge_e": 0.59}], "atoms_within_3.5_Å_of_the_moving_H_xyz": "H 0.00 0.00 0.00; O -0.66 -0.02 0.94; O 0.70 0.58 -0.86; Hf -1.32 1.63 -0.42; In 1.40 -0.14 1.65; O 1.50 -1.85 0.33; O -1.75 0.14 -1.81; In 1.83 -1.00 -1.72; In -2.30 -1.41 0.94; O 1.50 2.05 1.48; O -1.40 -2.69 -0.46; In 1.97 2.35 -0.79; O -3.16 0.67 0.75; O -0.11 3.09 -1.26; In -1.55 -1.88 -2.41", "imaginary_wavenumber_cm⁻¹": 586, "over_the_lowest_site_eV": {"r²SCAN": 1.49, "HSE06": 1.61, "DD-PBE0": 1.6, "HISS": 1.8, "HSE06, relaxed": 1.57}, "prefactor_from_r²SCAN's_lowest_site_THz": {"100 °C": 3000.0, "200 °C": 1700.0, "300 °C": 1200.0, "400 °C": 930.0}, "share_of_the_network's_resistance_in_r²SCAN": {"100 °C": "0%", "400 °C": "0%"}, "sets_the_barrier_in": ["HSE06", "DD-PBE0", "HISS"]}, {"step": "the proton turns on its O", "top": "a saddle", "sites": ["In2Hf2"], "H_moves_Å": 1.15, "film's_change": {"furthest_move": "O by 0.40 Å"}, "hydrogen": [{"nearest_O_Å": 0.98, "next_O_Å": 1.92, "between_those_O_Å": 2.56, "nearest_O's_metals": "In at 2.18 Å (6 O), Hf at 2.30 Å (7 O), Hf at 2.46 Å (7 O)", "Bader_charge_e": 0.59}], "atoms_within_3.5_Å_of_the_moving_H_xyz": "H 0.00 0.00 0.00; O -0.86 -0.25 0.39; O 0.21 0.05 -1.91; O 1.79 0.69 0.32; Hf -1.15 1.45 -1.37; In 0.15 -1.83 1.50; In 0.27 1.67 1.93; O -1.41 2.12 0.78; Hf 2.25 0.09 -1.65; O 0.57 -0.18 2.81; O -0.66 -2.88 -0.27; O 0.60 2.67 -1.28; In -0.39 -1.99 -2.28; Hf -2.69 0.55 1.53; O 1.81 -1.95 -1.77; O -3.15 1.18 -0.55; O -2.04 -1.30 2.41; O 2.41 -2.03 1.45", "imaginary_wavenumber_cm⁻¹": 242, "over_the_lowest_site_eV": {"r²SCAN": 1.51, "HSE06": 1.59, "DD-PBE0": 1.58, "HISS": 1.7, "HSE06, relaxed": 1.58}, "prefactor_from_r²SCAN's_lowest_site_THz": {"100 °C": 61.0, "200 °C": 63.0, "300 °C": 67.0, "400 °C": 70.0}, "share_of_the_network's_resistance_in_r²SCAN": {"100 °C": "0%", "400 °C": "0%"}, "sets_the_barrier_in": ["HSE06, relaxed"]}], "long-range_barrier_eV": {"r²SCAN": 1.54, "HSE06": 1.61, "DD-PBE0": 1.6, "HISS": 1.79, "HSE06, relaxed": 1.58}, "its_range_across_methods": {"eV": 0.25, "percent_of_their_mean": 16}, "that_barrier_plus_the_lowest_site's_formation_energy_eV": {"r²SCAN": 0.16, "HSE06": 0.25, "DD-PBE0": 0.55, "HISS": 0.68, "HSE06, relaxed": 0.29}, "level_(+1/−1)_between_the_lowest_forms,_with_H⁻_alone_at_−1,_from_the_conduction_edge_eV": {"r²SCAN": 1.24, "HSE06": 1.14, "DD-PBE0": 0.84, "HISS": 0.79, "HSE06, relaxed": 1.09}, "that_level_with_the_lower_of_H⁻_and_a_hydroxyl_beside_two_trapped_electrons_eV": {"r²SCAN": 0.93, "HSE06": 0.77, "DD-PBE0": 0.48, "HISS": 0.51, "HSE06, relaxed": 0.72}, "methods_agree_on_that_one's_sign": true, "note_on_it": "In r²SCAN it rests on a shallow trap, whose electrons the band may take in a larger cell.", "diffusivity": {"100 °C": {"log10_of_D_in_cm²/s": {"r²SCAN": -21.0, "HSE06": -22.1, "DD-PBE0": -22.1, "HISS": -23.7, "HSE06, relaxed": -21.9}, "range_in_decades": 2.7, "log10_of_D_at_the_edge": "the same", "proton's_over_deuteron's_in_r²SCAN": 1.4}, "200 °C": {"log10_of_D_in_cm²/s": {"r²SCAN": -16.5, "HSE06": -17.4, "DD-PBE0": -17.4, "HISS": -18.8, "HSE06, relaxed": -17.3}, "range_in_decades": 2.2, "log10_of_D_at_the_edge": "the same", "proton's_over_deuteron's_in_r²SCAN": 1.3}, "300 °C": {"log10_of_D_in_cm²/s": {"r²SCAN": -13.6, "HSE06": -14.4, "DD-PBE0": -14.3, "HISS": -15.5, "HSE06, relaxed": -14.2}, "range_in_decades": 1.9, "log10_of_D_at_the_edge": "the same", "proton's_over_deuteron's_in_r²SCAN": 1.3}, "400 °C": {"log10_of_D_in_cm²/s": {"r²SCAN": -11.6, "HSE06": -12.2, "DD-PBE0": -12.2, "HISS": -13.2, "HSE06, relaxed": -12.1}, "range_in_decades": 1.6, "log10_of_D_at_the_edge": "the same", "proton's_over_deuteron's_in_r²SCAN": 1.2}}, "Arrhenius_fit_of_D": {"activation_energy_eV": {"r²SCAN": 1.57, "HSE06": 1.65, "DD-PBE0": 1.65, "HISS": 1.75, "HSE06, relaxed": 1.64}, "log10_of_D0_in_cm²/s": {"r²SCAN": 0.2, "HSE06": 0.2, "DD-PBE0": 0.2, "HISS": -0.1, "HSE06, relaxed": 0.2}}, "notes": ["The defect was undone at 54 minima of charge +1, and the film gained under 0.05 eV at each.", "At 1 of the converged sites and tops the run in relaxed HSE06 failed or moved away, so the HSE06 single point stands in, plus the others' mean change on relaxing."], "run_times": ["rough r²SCAN relaxations of a search, in our DFT code, 60 runs (155 atoms): 46 to 302 s each on 4 vCPUs (AMD EPYC, Intel Xeon).", "rough r²SCAN searches for saddles, from guesses or nudged elastic bands, with their descents, in our DFT code, 360 runs (156 atoms): 100 to 3,830 s each on 4 vCPUs (AMD EPYC, Intel Xeon).", "rough r²SCAN nudged elastic bands with twice the images, and their saddles and descents, in our DFT code (156 atoms): 2,783 s on 8 vCPUs (Intel Xeon).", "r²SCAN relaxation and single point, in our DFT code, 5 runs (156 atoms): 353 to 1,500 s each on 8 vCPUs (AMD EPYC, Intel Xeon).", "single points in HSE06, DD-PBE0, HISS, with the search for lower states, in our DFT code, 15 runs (156 atoms): 42 to 71 s each on one H100.", "HSE06 relaxation and single point, in our DFT code, 5 runs (156 atoms): 29 to 36 s each on one H100.", "the whole cell's rough r²SCAN force constants, by finite differences, in our DFT code, 13 runs (156 atoms): 128 to 198 s each on one H100.", "r²SCAN saddle search and single point, in our DFT code, 10 runs (156 atoms): 263 to 1,611 s each on 8 vCPUs (AMD EPYC, Intel Xeon).", "HSE06 saddle search and single point, in our DFT code, 10 runs (156 atoms): 31 to 70 s each on one H100.", "the molecule H₂ in each method, in our DFT code (2 atoms): 69 s on one H200."]}